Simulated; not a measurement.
{"formula": "ZnZr8N4", "space_group": "I4/m", "property": "optical response and colour of a metal", "method": {"name": "r²SCAN", "program": "dft", "known_error": "In our tests on 21 metals, its reflectance near 633 nm missed the measured one by 4 percentage points in the median, but by 19 to 28 in copper, TiN and AuAl₂, and in an earlier test by 38 in VN."}, "notes": ["The spectrum is that of independent particles, without local fields or spin–orbit coupling. The free electrons' damping isn't calculated, but taken as 0.1 eV. The transitions between bands are smeared by 0.1 eV, and their lifetimes, which would smooth peaks and dips, are left out.", "A reflectance is a flat surface's at normal incidence, and the colour is that of its mirror reflection in daylight. They and ε are means over polarisations. The film is free-standing and has that mean ε, and the sunlight is AM1.5G. The sphere is far smaller than the wavelength, and a value for a range is a mean over photon energy.", "The lowest plasmon is taken as the first energy at which ε₁ rises through zero with an ε₂ under 2, or under 5 if that zero is sharp. The strongest peak of energy loss can lie far higher. Over 8 eV ε₁ often grazes zero, so the plasmon can be many eV wide, and another zero could have counted. Its energy hasn't been tested against measurement."], "structure": {"cell": {"a": 11.313, "c": 3.293}, "sites": [["Zn", "2a", 0, 0, 0], ["Zr", "8h", 0.0413, 0.3397, 0], ["Zr", "8h", 0.3177, 0.355, 0], ["N", "8h", 0.1545, 0.6833, 0]], "relaxed_in": "r²SCAN", "starting_structure": "a calculated one from the Alexandria database"}, "values": {"unscreened_plasma_energy_of_free_electrons_eV": 2.41, "least_unscreened_plasma_energy_over_polarisations_eV": 1.74, "polarisation_of_plasmon_and_onset": "along c", "lowest_plasmon_eV": 14.72, "interband_onset_eV": null, "reflectance_percent": {"450 nm": 45, "550 nm": 50, "633 nm": 53, "650 nm": 53}, "permittivity_at_633_nm": {"ε1": 0.29, "ε2": 19}, "interband_ε2": {"0.5 eV": 46, "0.75 eV": 39, "1 eV": 36, "1.25 eV": 31, "1.5 eV": 23, "2 eV": 18, "3 eV": 11, "5 eV": 7.9}, "colour_CIELAB": {"L*": 76, "a*": 2, "b*": 5, "C*": 5}, "sunlight_absorbed_by_an_opaque_piece_percent": 46, "daylight_through_a_10_nm_film_percent": 29, "width_of_hyperbolic_range_eV": 0.0, "absorption_of_a_small_sphere_in_water_um2_per_um3": {"400 to 700 nm": 18, "700 to 1350 nm": 5.3}, "mean_interband_ε2_from_800_to_2500_nm": 35}, "ground_state": {"method": "r²SCAN", "program": "dft", "energy_above_hull_meV_per_atom": 75, "magnetic_order": "none"}, "notes_on_the_results": {"notes": ["The free electrons' plasma energy is 2.41 eV (1.7 across c and 3.4 along c). The plasmon is given for light polarised along c, where the crystal conducts best. That polarisation's ε₁ first rises through zero at 0.67 eV, but with an ε₂ of 34 that is too damped to count as a plasmon. The lowest zero that is sharp, or has little loss, is the plasmon at 14.72 eV.", "For light polarised along c, the ε₂ of the transitions between bands is already over 1 at 0.3 eV, the lowest energy that is looked at, so no onset is given. A clear window, in which it stays under 1 just above the plasmon, is looked for only where the plasmon lies under 5 eV.", "At 633 nm, by axis, ε is 1.9 + 20i across c and −2.9 + 16i along c. Depending on the polarisation, it reflects 52% across c and 54% along c, a contrast of 2 points.", "The absorption of a small sphere of it in water has no strong, clear peak between 0.5 and 5 eV, but rises to 49 μm² per μm³ by 5 eV. The sphere's plasmon needs ε₁ near −3.5 and a small ε₂.", "From 1.29 eV to 2.38 eV, ε₁ is negative for one polarisation and positive for another, and that is the widest of several such stretches. But to count as hyperbolic it has to be larger in size than ε₂ in both, and no such range is 0.05 eV wide. Within that stretch it comes nearest at 1.84 eV, where ε is 2.6 + 20i across c and −2.6 + 18i along c."]}, "run_times": {"this_property": ["r²SCAN single point with independent-particle optics (13 atoms, 324 k-points, 104 empty bands): 56 min on 4 vCPUs (AMD EPYC)."]}}